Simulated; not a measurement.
{"formula": "NaSrScCl6", "space_group": "P-31c", "property": "refractive index and optical absorption", "method": {"name": "r²SCAN+rVV10 by independent particles, moved to HSE06's gap, without excitons, local fields, phonons or spin–orbit coupling", "program": "dft", "known_error": "In our tests on 54 crystals with direct gaps over 1.2 eV, it missed the refractive index measured below the gap by 3% on average, while Abbe numbers were about a quarter too high, and absorption near the edge was often only half the measured."}, "notes": ["The onsets rest on HSE06's gap, which is too narrow in such halides, and leave out excitons, which lower a real edge and so take back part of that error. In our tests on five, that gap lay from 1.5 eV under the measured edge of absorption to 0.3 above it.", "The remaining notes are on the crystal's structure and ground state.", "The gap of a halide in r²SCAN+rVV10 is typically 25 to 35% too narrow, by our tests."], "values": {"refractive_index_at_long_wavelengths": 1.7, "electronic_permittivity": 2.9, "refractive_index_at_589_nm": 1.73, "refractive_index_at_589_nm_by_polarisation": {"across c": 1.74, "along c": 1.72}, "birefringence_at_long_wavelengths": 0.019, "birefringence_at_589_nm": 0.019, "abbe_number": 37, "onset_of_direct_absorption_at_1_per_μm_eV": 5.55, "onset_above_band_gap_eV": 0.12, "onset_of_direct_absorption_at_10_per_μm_eV": 5.59, "direct_absorption_at_589_nm_per_μm": 0, "efficiency_of_an_ideal_solar_cell_0.5_μm_thick_by_direct_absorption_percent": 0.0}, "structure": {"cell": {"a": 6.937, "c": 11.582}, "sites": [["Na", "2b", 0, 0, 0], ["Sr", "2c", "1/3", "2/3", 0.25], ["Sc", "2d", "2/3", "1/3", 0.25], ["Cl", "12i", 0.0425, 0.3685, 0.6264]], "relaxed_in": "r²SCAN+rVV10", "starting_structure": "a calculated one from the Alexandria database"}, "ground_state": {"method": "r²SCAN+rVV10", "program": "dft", "energy_above_hull_meV_per_atom": 32, "magnetic_order": "none"}, "notes_on_the_results": {"notes": ["Every transition is moved up by 1.18 eV, which makes the least direct gap 5.55 eV, as in HSE06. The band gap in HSE06 is 5.43 eV, and without phonons nothing is absorbed between the two.", "The transition across r²SCAN+rVV10's least direct gap, at Γ, is weak: its Kane energy 2|p|²/m is 0.56 eV, as a mean over polarisations (0.30 across c and 1.1 along c). That is summed over the 4 transitions within about 0.03 eV of the lowest. The first transition at that point whose mean Kane energy is 1 eV or more lies 0.47 eV higher. But absorption is strong just above that gap, so the transition across the least direct gap doesn't describe the edge.", "Up to 13 eV, the mean ε₂, smoothed by 0.1 eV, has 5 peaks, of which the lowest in energy and the most prominent are 1.5 at 5.7 eV, 3.3 at 6.4 eV, 2.9 at 7.8 eV and 3.7 at 8.8 eV."]}, "run_times": {"this_property": ["HSE06 single point with band energies (18 atoms, 12 k-points, bands at 2 k-points): 21 s on 16 vCPUs (Intel Xeon).", "r²SCAN+rVV10 single point with independent-particle optics (18 atoms, 48 k-points, 179 bands, k·p interpolation between the k-points): 1.7 min on 4 vCPUs (Intel Xeon).", "r²SCAN+rVV10 single point with independent-particle optics (18 atoms, 48 k-points, 1 k-point for the optics, 63 empty bands): 76 s on 4 vCPUs (Intel Xeon).", "Together these used 17 vCPU-minutes."]}}